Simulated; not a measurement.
{"formula": "Sr2AuAl6Si4", "space_group": "R-3m", "property": "Mössbauer parameters", "of": {"nucleus": "197Au"}, "method": {"name": "r²SCAN", "program": "dft", "known_error": "Those of linear gold(I) were 11 to 38% too small, and those of square-planar gold(III) up to 1.9 mm/s off, most of all where the measured one is near zero."}, "notes": ["Spin–orbit coupling is left out, which can move the gradients at and beside Au. In our tests it moved some heavy elements' by next to nothing, and Bi's in Bi₂Se₃ by over half.", "The line was fitted to shifts from −1.47 to +2.45 mm/s, so one outside that range may be further off."], "structure": {"cell": {"a": 4.187, "c": 55.436}, "sites": [["Sr", "6c", 0, 0, 0.4327], ["Au", "3a", 0, 0, 0], ["Al", "6c", 0, 0, 0.0475], ["Al", "6c", 0, 0, 0.1835], ["Al", "6c", 0, 0, 0.317], ["Si", "6c", 0, 0, 0.1368], ["Si", "6c", 0, 0, 0.2713]], "relaxed_in": "r²SCAN", "starting_structure": "a guess, made by putting other elements into another crystal's structure, and relaxing or resizing it with learned potentials"}, "values": {"sites": {"Au": {"isomer_shift_mm_per_s": null, "quadrupole_splitting_mm_per_s": -0.74, "Vzz_1e21_V_per_m2": -6.94, "asymmetry": 0, "Vzz_axis": "along c (towards a neighbouring Al)"}}}, "ground_state": {"method": "r²SCAN", "program": "dft", "energy_above_hull_meV_per_atom": 0, "magnetic_order": "none"}, "notes_on_the_results": {"notes": ["The parameters are for atoms at rest. Velocities are for the γ ray of 77.3 keV. The splitting has the sign of eQVzz, for the ground level's tabulated quadrupole moment Q of +547 mb (Stone, IAEA, INDC(NDS)-0833, 2021).", "At Au the isomer shift comes out as +5.63 mm/s.", "At Au, a coarser mesh of k-points changes the quadrupole splitting by 0.06 mm/s.", "By Löwdin's projections in the DFT code, Au's d orbitals hold 9.48 electrons, and dxy + dx²−y² − (dxz + dyz)/2 − dz² is +0.01, with z along the axis of Vzz. These counts move charge from anions to cations, so they compare only between sites with like neighbours, and to about 0.03 electron. A positive imbalance makes Vzz more positive, but uneven p orbitals, which aren't counted, often outweigh it.", "The isomer shift is against a source in Pt, from the density at the nucleus by a straight line that is fitted to the measured shifts of 12 sites. It misses those by nearly a fifth of their range, so the shift isn't given as a value."]}, "run_times": {"this_property": ["r²SCAN single point with electric field gradients (13 atoms, 675 k-points): 20 s on 4 vCPUs (Intel Xeon).", "r²SCAN single point with electric field gradients on a coarser k-mesh as a check (13 atoms, 361 k-points): 11 s on 4 vCPUs (AMD EPYC).", "r²SCAN single point (13 atoms, 361 k-points): 22 s on 4 vCPUs (AMD EPYC).", "Together these used 3.5 vCPU-minutes."]}}